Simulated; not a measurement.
{"formula": "BaSnGe", "space_group": "P3m1", "property": "Bader charges", "method": {"name": "r²SCAN, with Bader's analysis of the density", "program": "our DFT code", "known_error": "In our tests on over 100 crystals, our DFT code's and VASP's mean charges of an element differed by 0.01 e in the median, and by about 0.3 e at most, in perchlorates, where our DFT code's match a calculation with all the electrons."}, "notes": ["A Bader charge is not an oxidation state: in a salt it's usually smaller, and in an alloy it also counts how the atoms share the space.", "Our own script averages the atoms' charges, and gives any maximum of the density on a bond between two like atoms of a non-metal or metalloid to those atoms.", "The values leave out spin–orbit coupling."], "caution": "The crystal's structure or ground state is in some doubt; see the notes after the results.", "structure": {"cell": {"a": 4.467, "c": 5.551}, "sites": [["Ba", "1a", 0, 0, 0], ["Sn", "1b", "1/3", "2/3", 0.4406], ["Ge", "1c", "2/3", "1/3", 0.6339]], "relaxed_in": "r²SCAN", "starting_structure": "a calculated one from the Alexandria database"}, "values": {"mean_charges_e": {"Ba": 1.23, "Sn": -0.37, "Ge": -0.85}, "mean_basin_volumes_Å3": {"Ba": 29.5, "Sn": 35.4, "Ge": 31.1}}, "ground_state": {"method": "r²SCAN", "program": "our DFT code", "energy_above_hull_meV_per_atom": 11, "magnetic_order": "none"}, "notes_on_the_results": {"notes": ["The remaining notes are on the crystal's structure and ground state.", "In r²SCAN, a gap as narrow as this crystal's is often half the real one, or less."]}, "run_times": {"this_property": ["Our DFT code, r²SCAN single point with Bader charges (3 atoms, 525 k-points): 10 s on 4 vCPUs (AMD EPYC)."]}}